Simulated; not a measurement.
{"formula": "Cd4OF6", "space_group": "P4_2/nmc", "property": "refractive index and optical absorption", "method": {"name": "r²SCAN by independent particles, moved to HSE06's gap, without excitons, local fields, phonons or spin–orbit coupling", "program": "dft", "known_error": "In our tests on 54 crystals with direct gaps over 1.2 eV, it missed the refractive index measured below the gap by 3% on average, while Abbe numbers were about a quarter too high, and absorption near the edge was often only half the measured."}, "notes": ["The onsets share the error of HSE06's gap. In our tests on 31 oxides and halides of Zn, Cd, Ga, In, Ge, Sn or Sb, HSE06's gap was nearly always narrower than the measured one, by 0.55 eV on average.", "The remaining notes are on the crystal's structure and ground state.", "The gap of an oxide of Zn, Cd, In or tetravalent Sn in r²SCAN is often half the real one."], "caution": "The crystal's structure or ground state is in some doubt; see the notes after the results.", "values": {"refractive_index_at_long_wavelengths": 1.66, "electronic_permittivity": 2.77, "refractive_index_at_589_nm": 1.69, "refractive_index_at_589_nm_by_polarisation": {"across c": 1.69, "along c": 1.68}, "birefringence_at_long_wavelengths": 0.009, "birefringence_at_589_nm": 0.011, "abbe_number": 36, "onset_of_direct_absorption_at_1_per_μm_eV": 3.78, "onset_above_band_gap_eV": 0.08, "onset_of_direct_absorption_at_10_per_μm_eV": 5.55, "direct_absorption_at_589_nm_per_μm": 0, "efficiency_of_an_ideal_solar_cell_0.5_μm_thick_by_direct_absorption_percent": 0.3}, "structure": {"origin_choice": 2, "cell": {"a": 7.508, "c": 5.411}, "sites": [["Cd", "8g", 0.25, 0.002, 0.053], ["O", "2a", 0.75, 0.25, 0.75], ["F", "4d", 0.25, 0.25, 0.3232], ["F", "8f", 0.5372, 0.4628, 0.25]], "relaxed_in": "r²SCAN", "starting_structure": "a measured one from the Crystallography Open Database"}, "ground_state": {"method": "r²SCAN", "program": "dft", "energy_above_hull_meV_per_atom": 0, "magnetic_order": "none"}, "notes_on_the_results": {"notes": ["Every transition is moved up by 1.20 eV, which makes the least direct gap 3.72 eV, as in HSE06. That is also its band gap, to within 0.02 eV.", "The transition across r²SCAN's least direct gap, at Γ, is weak: its Kane energy 2|p|²/m is 0.91 eV, as a mean over polarisations (1.4 across c and 0.00 along c). That is summed over the 3 transitions within about 0.03 eV of the lowest. The first transition at that point whose mean Kane energy is 1 eV or more lies 1.77 eV higher.", "Some polarisation reaches 1 per μm at 3.75 eV, and at 3.96 eV all of them do, a spread of 0.21 eV. By axis, it is first reached at 3.75 eV across c and 3.96 eV along c.", "Up to 11 eV, the mean ε₂, smoothed, has peaks of 1.3 at 6.7 eV and 1.4 at 9.0 eV.", "The remaining notes are on the crystal's structure and ground state.", "Learned potentials relaxed some other structures of this formula and put them higher, and DFT didn't calculate them, so one may still be lower."]}, "run_times": {"this_property": ["HSE06 single point with band energies (22 atoms, 45 k-points, bands at 5 k-points): 42 s on 16 vCPUs (AMD EPYC).", "r²SCAN single point with independent-particle optics, 2 runs (22 atoms, 54 k-points): 20 s (1 k-point for the optics, 35 empty bands) and 7.1 min (66 empty bands) on 4 vCPUs (AMD EPYC).", "Together these used 41 vCPU-minutes."]}}